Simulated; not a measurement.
{"formula": "LaSc5Sb6", "space_group": "C2/m", "property": "band gap", "method": {"name": "HSE06, without phonons or spin–orbit coupling, but for the values that name the coupling", "program": "dft", "known_error": "In our tests HSE06 closed several narrow gaps, of up to 0.3 eV, and an optical one of 0.75 eV. A zero can also be false where the real crystal has a lower symmetry."}, "values": {"band_gap_eV": 0.0, "band_gap_with_spin_orbit_eV": 0.0}, "structure": {"cell": {"a": 7.322, "b": 12.689, "c": 7.338, "beta": 109.66}, "sites": [["La", "2a", 0, 0, 0], ["Sc", "2d", 0, 0.5, 0.5], ["Sc", "4g", 0, 0.3314, 0], ["Sc", "4h", 0, 0.1597, 0.5], ["Sb", "4i", 0.2654, 0, 0.7443], ["Sb", "8j", 0.2374, 0.3249, 0.7381]], "relaxed_in": "r²SCAN+rVV10", "starting_structure": "a calculated one from the Alexandria database"}, "ground_state": {"method": "r²SCAN+rVV10", "program": "dft", "energy_above_hull_meV_per_atom": 34, "band_gap_eV": 0.0, "band_gap_with_spin_orbit_eV": 0.0, "magnetic_order": "none"}, "notes_on_the_results": {"notes": ["When HSE06 is made self-consistent with spin–orbit coupling, there is still no gap."]}, "run_times": {"this_property": ["HSE06 single point with band energies (12 atoms, 60 k-points, bands at 4 k-points): 64 s on 16 vCPUs (Intel Xeon).", "r²SCAN+SOC single point with band energies (12 atoms, 100 k-points, with a search for the band edges over many further k-points): 36 s on 16 vCPUs (Intel Xeon).", "HSE06+SOC single point with band energies (12 atoms, 60 k-points, bands at 2 k-points): 12 min on 32 vCPUs (Intel Xeon).", "r²SCAN single point (12 atoms, 36 k-points): 14 s on 4 vCPUs (Intel Xeon).", "r²SCAN single point (12 atoms, 288 k-points): 22 s on 16 vCPUs (Intel Xeon).", "r²SCAN single point with band energies (12 atoms, 135 k-points, bands at 241 k-points): 15 s on 16 vCPUs (AMD EPYC).", "Together these used 7.3 vCPU-hours."]}}